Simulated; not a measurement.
{"title": "Selective deposition: HfCl₄ [hafnium tetrachloride] on a layer of the inhibitor hexyne [3-hexyne] on bare Pt(111)", "layer": {"each_molecule_binds_by": "hexyne → C₆H₉* + ½ H₂", "molecules_in_the_full_cell": 5, "molecules_per_nm2": 3.0, "note": "The layer is taken as given here, whether or not it would form and last at a process's temperature."}, "notation": "A star marks what is bound to the surface, and an inhibitor's group is written as its formula in square brackets.", "series": [{"series": "Selective deposition: HfCl₄ [hafnium tetrachloride] on a layer of hexyne [3-hexyne] on each surface", "what_changes": "the surface"}, {"series": "Selective deposition: each precursor on a layer of hexyne [3-hexyne] on bare Pt(111)", "what_changes": "the precursor"}, {"series": "Selective deposition: HfCl₄ [hafnium tetrachloride] on a layer of each inhibitor on bare Pt(111)", "what_changes": "the inhibitor"}], "method": {"slab": "The slab was cut from the bulk crystal, with 4 atomic layers. The lowest 2 are held at the bulk's places. Its pattern was then repeated in a wider cell. Learned potentials proposed the layer's packing. For this record DFT relaxed all but the 50 held atoms of the slab's 175 (Pt₁₀₀C₃₀H₄₅), in a periodic cell of 13.88 by 13.88 Å at 120° (1.67 nm²) that is 27.5 Å high. Those atoms and that height are the full layer's.", "dft": "Plane-wave PAW DFT, with a cutoff of 570 eV (around which the plane waves fade out), a 2×2 mesh of k-points shifted from Γ by 0.5 and 0.5 of a step, Gaussian smearing of 0.2 eV and a dipole correction. Each gas is one molecule in a box, at the same cutoff. Structures were converged on r²SCAN+rVV10's own forces, to 0.05 eV/Å, or at worst 0.1, unless a doubt says otherwise, by our optimiser, in which a learned potential only chooses the next point. Each energy is then a single point with a search for lower electronic states, magnetic ones included. The values in optB88-vdW and rev-vdW-DF2 are such single points on r²SCAN+rVV10's structures, and not those methods' own minima or saddles.", "search": "The structures were proposed by the potential PET-MAD (PET-MAD-S 1.6, learned from r²SCAN without spin), with D3(BJ) added. For binding, the whole precursor was dropped on the layer from up to 32 starts, and the lowest were briefly annealed with the layer. A reaction's own start counts as bound too, unless the potential's way in to it has a hump that would hinder it. A lower start behind such a hump is noted, or listed as a reaction if it binds by over 1.8 eV. Each search's energies count from the lowest, in DFT, of a few forms of the layer alone, among them any lower one that it had itself made. These reactions were searched, unless a note says otherwise: the sort that is fastest on the clean face and up to two others, at the roomiest places that the layer leaves, and the likeliest of a few sorts of attack on the inhibitor. For each, the precursor was lowered into the layer from up to 32 starts, held with its bonds half made, and annealed. The lowest structures were climbed to saddles, or scanned along those bonds. Where the top was low, the precursor was also drawn back out by stages, to look for a higher point on its way in. DFT then converged the best path's top and its products, but didn't follow the path between them. A saddle has a negative curvature in DFT along the reacting bonds, and may have soft unstable motions besides. Where none was reached, the top is a structure that springs held, without the springs' energy, which can lie above or below the true saddle. Where the way in has a top too, the values are for the one whose free energy at 500 K is estimated to be higher, and each rate takes whichever is higher by its own method and temperature. A second learned potential also annealed some of the best structures, and its structure is used where DFT found that clearly lower. A lower pose or path, or another reaction altogether, may exist.", "states": "All of these are r²SCAN+rVV10's, unless a key names another method. An atom's number is its place in the cell, and a bonded neighbour is any atom within about 1.3 times the sum of the covalent radii, which at a saddle can be a mere contact. Energies count from the surface before the step, with any arriving gas far away. The dipole is the whole cell's, and is positive where its positive end is on top. The room above a site is the mean distance to the inhibitors' nearest heavy atom from points 1.5, 3 and 4.5 Å above it, each counted up to 6 Å. Positions are those of the precursor and the atoms that hold it, with the vacuum along +z.", "rates": "Rates are by transition-state theory, from each named method's energies on r²SCAN+rVV10's structures, with a value for each temperature. The spread is the range of the methods' logarithms. rev-vdW-DF2 and optB88-vdW are close kin, so their agreement shows little. Gases are ideal, with their translation, rigid rotation, symmetry number and spin. Vibrations from the clean face are r²SCAN+rVV10's harmonic ones for the same sort of state without the inhibitor, so they leave out any entropy that crowding takes. Estimated vibrations come from a rule of ours, which turns a gas's rigid motions into soft vibrations and is fitted to calculated ones, so their prefactors are only typical ones. On 919 calculated states, most of them outside that fit, it misses the free energy's thermal part by 12% on average (about 13-fold in a rate at 280 °C), and by far more with bulky ligands, so it's shifted to match a like calculated state where there is one. Every site is taken to cover 0.2 nm², to match the calculated one, to ignore its neighbours and to trap each molecule that strikes it while it's empty. Desorption follows from that by detailed balance. “At once” marks a constant over kT/h, about 10¹³ s⁻¹, where this theory fails and no spread is given. A reaction's rate is how fast an unreacted site is converted for good, if that were its only reaction. A product can fall back until its by-product leaves, or until a further step uses it up, which is assumed to take a second. Only the time that a site spends unreacted is counted, so a rate can exceed that step's. The rate includes the wait for a molecule, so it can't exceed the collisions, and methods that all reach that limit may still differ on the barrier. Tunnelling, other conformers and a weakly bound molecule's free gliding are left out, so the spread isn't the whole error. These are single steps on an ideal face, and not rates of growth."}, "known_errors": ["This method's transition states missed our check against measurements: r²SCAN+rVV10 put 18 of 19, mostly of small molecules on silicon and metals, lower against the gas than experiments do, and was off by 0.38 eV on average (76% of their mean size, or 3.7 decades in a rate at 250 °C), and rev-vdW-DF2 by 0.30 eV (59%). A second check judged r²SCAN+rVV10's mean errors by pass marks that we fixed beforehand. Its measurements are mostly of small molecules, and its desorptions mostly of weakly bound ones, near 200 K. The 55 free-energy barriers to desorption from metals were 22% off, mostly too high, which passes, but is no better than guessing one value for all (rev-vdW-DF2 was 30% off, mostly too low, and misses). Without Au and Ag r²SCAN+rVV10's error is 32%, which would miss. The 31 on bare oxides and graphite were 18% off, which passes (rev-vdW-DF2 was 29% off, and misses). The 20 prefactors of desorption were 1.5 decades off, mostly too high, which only just passes, but is no better than guessing one value for all. The 16 free-energy barriers to a first reaction on metals were 26% off, mostly too low, which misses (rev-vdW-DF2 was 26% off, mostly too low, and misses). The 14 free-energy barriers to a layer's decomposition on metals were 51% off, mostly too high, which misses, and is no better than guessing one value for all (rev-vdW-DF2 was 50% off, and misses). The worst was four times too high, in a perfect layer that left its fragments no free site, and 3 more layers gave no value. The 10 chances that a precursor reacts at a collision were 4.2 decades off, too high in 8, which misses, and is no better than guessing one value for all (rev-vdW-DF2 was 4.0 decades off, too high in 8, and misses). About half of those references are our estimates from the dose that saturates a face, whereas the calculation is for its best site. The 12 chances that H₂ or CH₄ reacts at a collision with a metal were 1.6 decades off, too high in 12, which passes (rev-vdW-DF2 was 1.0 decades off, too high in 10, and passes). The 43 full layers' densities were 27% off, which misses. On metals the outcome was right for 42 of 43 molecules that react on heating, and 18 of 27 that leave whole, which misses. Another 5 of its slowest cases hadn't ended. No rate was checked for a precursor of Mo, Ru or Hf, on a native oxide, or for any precursor on a layer.", "The layer is one packing in a small periodic cell, on an ideal slab, and a missing molecule repeats in every cell. A real layer has a range of gaps, and boundaries and dirt, and can spread aside to make room. A co-reactant can also change it, as by hydrolysing a silane's remaining ligands. So these numbers don't say whether a real film grows. No barrier in a layer has been checked against a measurement.", "Forty cases on layers were searched again, from another seed and with twice the effort. In r²SCAN+rVV10, 76 bound states moved by 0.06 eV on average (5% of the binding), and three were lower by 0.2 to 0.9 eV. 126 reactions' tops moved by 0.15 eV (13% of their mean distance from the gas's level): 12 were lower by 0.2 to 1.3 eV, and 14 higher by 0.2 to 1.0. So the fastest rate at 250 °C moved over a hundredfold on 17 of 75 faces. Both searches share their potentials and their rules for sites, and can miss the same path.", "Outside the rates, energies are electronic ones, extrapolated to no smearing, with no zero-point, thermal or entropy terms and no spin–orbit coupling. They hold for this slab and coverage, and the slab's size wasn't varied for this case.", "These are calculated steps on ideal slabs, and no forecast of whether or where a film grows, even where the methods agree. A rule that we built on such steps called 22 of 50 published cases of selective deposition rightly (44%), where always saying “no selectivity” gets 25."], "on_the_full_layer": {"the_layer_alone": {"room_above_the_roomiest_site_Å": 2.6, "work_function_eV": 3.57, "dipole_e_Å": 2.1}, "binding": {"value": {"quantity": "adsorption energy of the whole precursor, which is negative where it binds", "eV": {"r²SCAN+rVV10": -0.52, "optB88-vdW": -0.63, "rev-vdW-DF2": -0.44}, "agreement": "The slab's 3 methods with dispersion agree on the sign, and span 0.19 eV, or 37% of r²SCAN+rVV10's value."}, "held_by": "no bond or hydrogen bond, going by distances", "shortest_distances_Å": {"its Hf to an inhibitor's H": 3.28}, "height_of_its_Hf_above_the_undisturbed_layer's_highest_heavy_atom_Å": 2.1, "bader_charge_of_the_bound_molecule_e": 0.0}, "reactions": [{"sort": "scission of its Hf–Cl bond", "equation": "HfCl₄ → HfCl₃* + Cl*", "outcome": "Its products didn't keep their bonds as DFT relaxed them."}], "not_searched": ["No attack on the inhibitor was searched, since none of the usual sorts suits it and this precursor."], "rates": {"celsius": [150, 250, 350], "gas_pressure_Pa": 10, "log10_collisions_with_a_site_per_second": [4.2, 4.1, 4.1], "the_whole_molecule": {"vibrations": "estimated", "entropy_of_adsorption_J_per_mol_K_at_250_C_and_1_bar": -164, "desorption": {"log10_prefactor_per_second_at_250_C": 16.5, "arrhenius_activation_energy_eV_at_250_C": {"r²SCAN+rVV10": 0.4, "optB88-vdW": 0.52}, "log10_rate_constant_per_second": {"r²SCAN+rVV10": [11.6, 12.6, "at once"], "rev-vdW-DF2": [12.6, "at once", "at once"], "optB88-vdW": [10.3, 11.5, 12.3], "spread": [2.3, null, null]}}, "log10_share_of_sites_taken_if_it_did_not_react": {"r²SCAN+rVV10": [-7.5, -8.5, -9.1], "rev-vdW-DF2": [-8.4, -9.2, -9.8], "optB88-vdW": [-6.2, -7.4, -8.2], "spread": [2.2, 1.8, 1.6]}}}, "notes_on_the_results": {"doubts": ["No reaction with lasting products was found, which doesn't show that there is none."]}}, "on_the_layer_with_one_molecule_missing": {"the_layer_alone": {"room_above_the_roomiest_site_Å": 3.1, "work_function_eV": 3.82, "dipole_e_Å": 1.85}, "binding": {"value": {"quantity": "adsorption energy of the whole precursor, which is negative where it binds", "eV": {"r²SCAN+rVV10": -1.52, "optB88-vdW": -1.21, "rev-vdW-DF2": -1.09}, "agreement": "The slab's 3 methods with dispersion agree on the sign, and span 0.43 eV, or 28% of r²SCAN+rVV10's value."}, "held_by": "bonding of its Hf to the face's Pt and bonding of its Cl to the face's Pt", "shortest_distances_Å": {"its Cl to the face's Pt": 2.45, "its Hf to the face's Pt": 2.67}, "height_of_its_Hf_above_the_undisturbed_layer's_highest_heavy_atom_Å": -1.6, "bader_charge_of_the_bound_molecule_e": -0.08}, "reactions": [{"sort": "scission of its Hf–Cl bond", "equation": "HfCl₄ → HfCl₃* + Cl*", "outcome": "DFT converged a saddle, which in the learned potential leads from the whole precursor to the products. On the way in between the inhibitors, the potential found no hump that lay above both its own top of the reaction and a level 1.1 eV under the gas.", "values": [{"quantity": "energy of the saddle, from the layer and the gas apart", "eV": {"r²SCAN+rVV10": -1.04, "optB88-vdW": -0.8, "rev-vdW-DF2": -0.65}, "agreement": "The slab's 3 methods with dispersion agree on the sign, and span 0.39 eV, or 38% of r²SCAN+rVV10's value."}, {"quantity": "barrier, from the bound precursor to the saddle", "eV": {"r²SCAN+rVV10": 0.47, "optB88-vdW": 0.41, "rev-vdW-DF2": 0.44}, "agreement": "The slab's 3 methods with dispersion span 0.06 eV, or 13% of r²SCAN+rVV10's value."}, {"quantity": "that top less the same reaction's on the clean face, each from its own reactants apart, in its own cell and at its own best site, which needn't be the same one", "eV": {"r²SCAN+rVV10": 0.64, "optB88-vdW": 0.43, "rev-vdW-DF2": 0.55}, "agreement": "The slab's 3 methods with dispersion agree on the sign, and span 0.21 eV, or 33% of r²SCAN+rVV10's value."}, {"quantity": "reaction energy with all the products on the surface, from the layer and the gas apart", "eV": {"r²SCAN+rVV10": -1.14, "optB88-vdW": -0.84, "rev-vdW-DF2": -0.72}, "agreement": "The slab's 3 methods with dispersion agree on the sign, and span 0.42 eV, or 37% of r²SCAN+rVV10's value."}], "states": [{"state": "the reaction's top", "energy_eV": -1.04, "lengths_Å": {"Hf161–Cl162": 3.59, "Hf161–Pt84": 3.6, "Cl162–Pt84": 2.39}, "height_of_its_Hf_above_the_undisturbed_layer's_highest_heavy_atom_Å": -1.6, "bonded_neighbours_Å": {"Pt84": "Cl162 2.39, 9 Pt at 2.75 to 2.88", "Hf161": "Cl163 2.34, Cl165 2.37, Cl164 2.38, Pt83 2.70, Pt88 2.72, Pt87 3.20", "Cl162": "Pt84 2.39"}, "bader_charges_e": {"Pt84": 0.08, "Hf161": 2.29, "Cl162": -0.46}, "work_function_eV": 4.61, "dipole_e_Å": 1.13}, {"state": "the products on the surface", "energy_eV": -1.14, "lengths_Å": {"Hf161–Cl162": 4.36, "Hf161–Pt84": 3.78, "Cl162–Pt84": 2.48}, "height_of_its_Hf_above_the_undisturbed_layer's_highest_heavy_atom_Å": -1.6, "bonded_neighbours_Å": {"Pt84": "Cl162 2.48, 9 Pt at 2.72 to 2.89", "Hf161": "Cl163 2.36, Cl165 2.37, Cl164 2.38, Pt88 2.70, Pt83 2.77, Pt87 2.90", "Cl162": "Pt84 2.48, Pt81 2.49"}, "bader_charges_e": {"Pt84": 0.06, "Hf161": 2.27, "Cl162": -0.41}, "work_function_eV": 4.57, "dipole_e_Å": 1.17}], "positions_Å": {"the reaction's top": "Pt83 5.46 1.62 12.98; Pt84 6.83 4.02 12.86; Pt87 6.85 -0.70 12.88; Pt88 8.24 1.66 13.01; Hf161 6.81 1.39 15.31; Cl162 6.49 4.96 15.03; Cl163 6.66 -0.66 16.43; Cl164 8.62 2.02 16.71; Cl165 5.09 2.36 16.63"}}], "not_searched": ["No further reaction was searched, since in the learned potential the precursor reacts freely with the face itself."], "rates": {"celsius": [150, 250, 350], "gas_pressure_Pa": 10, "log10_collisions_with_a_site_per_second": [4.2, 4.1, 4.1], "the_whole_molecule": {"vibrations": "estimated", "entropy_of_adsorption_J_per_mol_K_at_250_C_and_1_bar": -178, "desorption": {"log10_prefactor_per_second_at_250_C": 17.2, "arrhenius_activation_energy_eV_at_250_C": {"r²SCAN+rVV10": 1.45, "rev-vdW-DF2": 1.03, "optB88-vdW": 1.14}, "log10_rate_constant_per_second": {"r²SCAN+rVV10": [-0.1, 3.2, 5.4], "rev-vdW-DF2": [4.9, 7.3, 8.9], "optB88-vdW": [3.5, 6.1, 7.9], "spread": [5.0, 4.1, 3.5]}}, "log10_share_of_sites_taken_if_it_did_not_react": {"r²SCAN+rVV10": [0.0, 0.0, -1.4], "rev-vdW-DF2": [-0.8, -3.2, -4.8], "optB88-vdW": [-0.1, -2.0, -3.8], "spread": [0.8, 3.2, 3.4]}}, "reactions": [{"equation": "HfCl₄ → HfCl₃* + Cl*", "note": "By r²SCAN+rVV10 at 150 °C its product mostly falls back, so its rate rests on the assumed further step, and would be higher if that is quicker, as when its parts move apart on the metal or one of them desorbs.", "vibrations": "from the clean face and estimated", "over_its_transition_state_from_the_bound_molecule": {"log10_prefactor_per_second_at_250_C": 13.1, "arrhenius_activation_energy_eV_at_250_C": {"r²SCAN+rVV10": 0.52, "rev-vdW-DF2": 0.49, "optB88-vdW": 0.46}, "log10_rate_constant_per_second": {"r²SCAN+rVV10": [7.0, 8.1, 8.9], "rev-vdW-DF2": [7.3, 8.4, 9.2], "optB88-vdW": [7.7, 8.7, 9.4], "spread": [0.7, 0.6, 0.5]}}, "log10_reverse_rate_constant_per_second": {"r²SCAN+rVV10": [11.0, 11.2, 11.3], "rev-vdW-DF2": [11.2, 11.4, 11.5], "optB88-vdW": [11.6, 11.7, 11.8], "spread": [0.6, 0.5, 0.5]}, "log10_rate_of_first_reaching_its_product_per_site_per_second": {"r²SCAN+rVV10": [4.2, 4.1, 4.1], "rev-vdW-DF2": [4.2, 4.1, 3.9], "optB88-vdW": [4.2, 4.1, 4.1], "spread": [0.0, 0.0, 0.2]}, "log10_rate_per_site_per_second": {"r²SCAN+rVV10": [-4.0, -3.1, -3.8], "rev-vdW-DF2": [-4.7, -6.1, -7.1], "optB88-vdW": [-4.0, -5.0, -6.2], "spread": [0.7, 3.0, 3.3]}}]}}, "run_times": ["annealing of the layer with the learned potential PET-MAD and D3(BJ), 2 runs (160 to 175 atoms): 310 to 560 s each on 16 vCPUs (Intel Xeon).", "search for the precursor's poses on the layer with the learned potential PET-MAD and D3(BJ), 2 runs (165 to 180 atoms): 683 to 1,207 s each on 16 vCPUs (AMD EPYC).", "search for the precursor's reaction in the layer with the learned potential PET-MAD and D3(BJ), 2 runs (165 to 180 atoms): 2,658 to 3,834 s each on 16 vCPUs (AMD EPYC).", "r²SCAN+rVV10 relaxation of a molecule in the DFT code, with the learned potential PET-MAD choosing the steps (5 atoms): 39 s on 8 vCPUs (AMD EPYC).", "r²SCAN+rVV10 single point of a molecule in the DFT code, with a search for lower electronic states (5 atoms): 42 s on 8 vCPUs (AMD EPYC).", "r²SCAN+rVV10 relaxation, with the learned potential PET-MAD choosing the steps, 9 runs (160 to 180 atoms): 167 to 2,068 s each on 16 vCPUs (AMD EPYC, Intel Xeon).", "anneals by molecular dynamics, and relaxations with a learned potential, and not DFT, 6 runs (165 to 180 atoms): 138 to 164 s each on one shared H100.", "r²SCAN+rVV10 single point, with a search for lower electronic states, 8 runs (160 to 180 atoms): 1,800 to 8,573 s each on 16 vCPUs (AMD EPYC, Intel Xeon).", "r²SCAN+rVV10 search for a saddle in the DFT code, with the learned potential PET-MAD choosing the steps, 3 runs (165 to 180 atoms): 914 to 3,737 s each on 16 vCPUs (AMD EPYC, Intel Xeon).", "rev-vdW-DF2 single point, with a search for lower electronic states, 8 runs (160 to 180 atoms): 944 to 4,410 s each on 16 vCPUs (AMD EPYC, Intel Xeon).", "optB88-vdW single point, with a search for lower electronic states, 8 runs (160 to 180 atoms): 830 to 2,018 s each on 16 vCPUs (AMD EPYC, Intel Xeon).", "rev-vdW-DF2 single point of a molecule in the DFT code, with a search for lower electronic states (5 atoms): 55 s on 8 vCPUs (Intel Xeon).", "optB88-vdW single point of a molecule in the DFT code, with a search for lower electronic states (5 atoms): 61 s on 8 vCPUs (Intel Xeon)."]}